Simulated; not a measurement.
{"formula": "CrU2Se6", "space_group": "P2_1/c", "property": "orbital make-up of the electronic states", "method": {"name": "r²SCAN, with Löwdin's projections of the states", "program": "our DFT code", "known_error": "In our tests on 61 crystals, our DFT code and VASP agreed within 0.05 eV on a centre and 1 point on a share nine times in ten, but another choice of orbitals often changes a share by 10 to 60% of itself, and typically moves a centre by 0.1 eV, or by 0.3 for an early metal's d and 0.7 for a metal's p."}, "notes": ["Our DFT code projects the states on free atoms' orbitals, made orthogonal by Löwdin's method, and our own script averages over energy, so counts and shares are approximate.", "A shell's centre is the mean energy of the middle 80% of its filled states, over all its element's atoms, and its marks are the means around their 10% and 90% points. Its count includes its share of the bonds, so a formally empty shell has one too.", "Energies are from the Fermi level, and states are counted down to −12 eV, or −17 for Cr 3d, U 6d and Se 4p. A shell may have gaps between its marks, so its centre is a mean and needn't be a level. Weight in a distant band can pull a mark far out, and the centre too.", "In reality the 5f states of U are much changed by spin–orbit coupling and by correlation, which are left out, so their figures are only a rough guide.", "Densities of states are of both spins, and are converged to about 5%, except beside narrow peaks and in dips. Those at the Fermi level are averaged over about 0.1 eV, so beside a steep edge they take in its tail.", "The rest of the states lies in shells that aren't named, such as most elements' outer s, or in no orbital, as between the atoms. Most metals' empty p shells aren't projected on, so their neighbours' counts and shares take in part of that weight.", "The d shell of U is wide enough to take in part of the neighbours' states, so its weight in the filled states and at the Fermi level can be too high.", "These states are calculated without spin–orbit coupling, which would split Se 4p.", "The remaining notes are on the crystal's structure and ground state.", "A partly filled 5f shell has several states in r²SCAN, and a calculation can end in one that is up to 0.1 eV per atom above the lowest, with another gap and another ranking of the magnetic orders.", "The ground state's moments on uranium are the spins alone, without the orbital moments that spin–orbit coupling brings. The real moments on uranium, and their order, may be quite different, or they may vanish.", "r²SCAN puts the filled 5f levels of uranium too high and the empty ones too low, which can close a gap, and then makes its magnetic order unreliable.", "Without a U, r²SCAN can turn an insulating sulfide or selenide with moments into a metal, as r²SCAN did GaV₄S₈ in our tests, though most such metals had no gap in HSE06 either.", "r²SCAN can give a metal moments that are too large, or that the real one lacks, and can choose the wrong order."], "structure": {"cell": {"a": 6.383, "b": 7.283, "c": 11.166, "beta": 125.24}, "sites": [["Cr", "2a", 0, 0, 0], ["U", "4e", 0.2021, 0.1235, 0.7534], ["Se", "4e", 0.0954, 0.1877, 0.4402], ["Se", "4e", 0.2736, 0.6733, 0.442], ["Se", "4e", 0.3958, 0.0342, 0.2545]], "relaxed_in": "r²SCAN", "starting_structure": "a calculated one from the Alexandria database"}, "values": {"filled_shells": {"Cr 3d": {"electrons_per_atom": 4.8, "centre_eV": -2.2, "lower_mark_eV": -4.6, "upper_mark_eV": -0.8}, "U 6d": {"electrons_per_atom": 2.4, "centre_eV": null, "lower_mark_eV": null, "upper_mark_eV": -1.4}, "U 5f": {"electrons_per_atom": 2.9, "centre_eV": -0.84, "lower_mark_eV": -2.5, "upper_mark_eV": -0.2}, "Se 4p": {"electrons_per_atom": 4.3, "centre_eV": -2.61, "lower_mark_eV": -4.5, "upper_mark_eV": -0.8}}, "states_at_the_fermi_level_per_eV_per_atom": 0.42, "mean_states_per_eV_per_atom_in_ranges_from_the_fermi_level": {"−1.5 to 0 eV": 0.98, "−0.3 to 0 eV": 0.53, "0 to 0.3 eV": 0.33, "0 to 1.5 eV": 0.8}, "shares_at_the_fermi_level_percent": {"U 5f": 55, "Se 4p": 35, "Cr 3d": 5, "U 6d": 3, "the rest": 2}, "states_at_the_fermi_level_per_eV_per_atom_of_its_element": {"Cr 3d": 0.17, "U 6d": 0.06, "U 5f": 1.04, "Se 4p": 0.22}}, "ground_state": {"method": "r²SCAN", "program": "our DFT code", "energy_above_hull_meV_per_atom": 44, "magnetic_order": "ferromagnetic"}, "notes_on_the_results": {"notes": ["Part of U 6d lies far down, among the s bands, which pull its lower mark down to −12.6 eV, and can pull its centre too, which comes out at −4.50 eV, so neither is given as a value.", "Within 1.5 eV of the Fermi level the density of states, per eV and atom and averaged over about 0.1 eV, is highest (2.02) at the upper end of that range. Within 1.5 eV of the Fermi level it is lowest (0.095) at +0.40 eV."]}, "run_times": {"this_property": ["Our DFT code, r²SCAN single point with density of states (18 atoms, 120 k-points, 792-point k-mesh for the density of states, spin-polarised): 8.9 min on 16 vCPUs (Intel Xeon)."]}}